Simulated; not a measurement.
{"film": "amorphous In–Ga–Zn oxide (In:Ga:Zn = 10:1:1)", "defect": "an oxygen vacancy", "method": "Plane-wave PAW DFT in VASP 6.6.1, with the potentials In_d, Ga_d_GW, Zn, O and H, at 450 eV, in a periodic amorphous cell of about 72 metal atoms, made self-consistent at the one k-point (¼, ¼, ¼). Each run begins with a rough one in PBEsol, which in a charged cell gives a BRMIX warning, as it starts from neutral atoms. Every run is a single point at a structure that r²SCAN relaxed in our DFT code, in a cell that a learned potential had quenched. A defect's structure is a minimum from a search about one site. It needn't be the lowest there, nor its charge the stable one. The cell has one defect for about 100 O, and a uniform background cancels any charge. Its O are matched to the perfect film's by the least movement, which also names any vacant site, and a distance from the defect is from the nearest of that site and its H. r²SCAN and LAK are meta-GGAs, and HSE06 is a screened hybrid. A shift is a core electron's binding energy, as XPS sees it, less its element's mean in the perfect cell. An initial-state shift has no hole, and is that of the depth of r²SCAN's 1s level, for the metals too. A shift with the hole comes from the cost in total energy of taking an electron from one atom's O 1s, In 3d, Ga 2p or Zn 2p shell and out of the cell, while the valence electrons relax, without spin, and the atoms and the other core electrons are held. That cost less the 1s level's depth is set against its mean over eight O, or two atoms of that metal, drawn at random from the perfect cell, and the difference is added to the initial-state shift. A defect's cell is aligned with the perfect one on the levels of the half of the atoms that lie furthest from the defect. The atoms described are any hydroxyl's O, the nearest metal to any H on metal and, where electrons are trapped, the nearby metal or pair of metals whose spheres gain most s electrons in r²SCAN. Beside an H, those must also match the metals that hold the electrons in our DFT code. If that leaves no O or no metal, the most changed one is added, which is that within 4 Å whose 1s level the defect moves most, up or down. In, Ga and Zn count as bonded to O within 2.65, 2.35 and 2.5 Å, and to H within 2.45, 2.2 and 2.25, and H to O within 1.3.", "film's_making": "The film is modelled by 7 cubic, periodic and stoichiometric cells of 177 atoms, with no surface and no hydrogen of their own. A learned potential cooled each from a melt, at 30 K/ps from 1,900 to 700 K, at no pressure. Most compositions were cooled more slowly, but those like this one then tend to crystallise. 1 more of this film's cells was dropped for beginning to crystallise. r²SCAN relaxed the cells to zero pressure, though a cube keeps a shear stress of about 1 GPa, and aged them: it put a vacancy (neutral, and +2) or a proton at each O, or a hydride beside each metal atom, relaxed, undid that and relaxed again, and kept any form that was over 0.04 eV lower with no O–O or metal–metal bond. A wider search can still find lower ones. A sputtered or ALD film isn't made so, and its structure may differ.", "known_errors": "An initial-state shift can have the wrong sign beside a defect: in our first 450 or so defects, r²SCAN's hole added 0.4 to 1.0 eV at a hydroxyl, and took 0.3 to 1.0 eV from a metal with trapped electrons, 0.2 ± 0.1 from a hydride's metal and 0.1 ± 0.2 from an O beside a vacancy. Beside a charged defect that was alone, with no free carriers, the shifts would be roughly 0.2 eV higher for each positive charge and lower for each negative one, which can be 100% of them, and that isn't added. The few drawn atoms leave the zero of the shifts with a hole unsure by about 0.04 eV, or 8% of a shift of 0.5 eV. In five defects' cells, a cutoff of 600 eV or four k-points moved r²SCAN's shifts by at most 0.01 eV, or 2% of their mean size. Between gases, such shifts were within about 5% of those of PySCF with all electrons, though each metal had only two or three gases. No larger cell was tried, and no second code has repeated a film.", "lab_check": "Against hydroxyls' measured O 1s shifts in eight crystalline hydroxides and oxyhydroxides, r²SCAN's were 14% (0.16 eV) off on average, mostly too small, which passes our bar of 25%. LAK's and HSE06's were 12% off. In amorphous InGaZnO₄, ZnGa₂O₄ and ZnAl₂O₄, seven separations of O 1s from a metal's line, less the same in that metal's own oxide, were 92% (0.23 eV) off in r²SCAN, which misses that bar, though the sources themselves scatter by 0.1 to 0.3 eV. The shifts of metal–metal bonds in GaSe and InSe had the right sign and were 33% too small, but are too few for a test. No shift at a vacancy or a hydride was checked.", "series": "XPS shifts: oxygen vacancies in amorphous In–Ga–Zn oxide (In:Ga:Zn = 10:1:1)", "cell": {"name": "cell 3, site 85, from a later search", "atoms_with_no_defect": "In60 Ga6 Zn6 O105", "side_Å": 13.24, "film's_density_g/cm³": 6.57}, "charge": "+2", "metals_about_the_vacant_site_in_the_perfect_film": "In4", "atoms_within_4_Å_of_the_defect_or_described_below,_by_their_numbers_in_this_cell,_xyz_in_Å": "the vacant site: 0.00 0.00 0.00; O 168: -0.65 1.31 0.73; O 111: 1.70 -0.40 0.31; In 28: 1.12 1.57 -0.63; In 14: 0.74 -1.93 -0.65; In 22: 0.70 0.22 2.17; In 5: -2.22 0.61 -0.38; O 105: -0.21 0.92 -2.18; O 103: -0.43 -1.67 2.19; O 115: -1.13 -2.61 -0.59; O 82: 1.62 2.11 1.65; O 93: -2.99 -1.10 0.69; O 152: 1.71 -1.56 -2.43; Ga 62: -1.83 -2.64 1.24; O 79: 3.08 1.36 -1.34; In 23: -0.18 3.33 1.53; O 175: -3.10 -0.16 -2.03; Zn 67: 3.73 0.00 0.14; O 94: 0.78 3.73 -0.52; In 3: 0.42 -0.57 -3.79", "about_this_form": ["The perfect film here is a lower form of the cell, to which the search for this defect led, though the drawn atoms are the first form's."], "atoms": [{"line": "O 1s of atom 111", "is": "the most changed O within 4 Å", "neighbours_(and_how_many_O_each_metal_has)": "In at 2.05 Å (4 O), Zn at 2.08 Å (5 O), In at 2.20 Å (6 O), In at 2.26 Å (6 O)", "from_the_defect_Å": 1.77, "in_the_perfect_film": "Zn at 1.92 Å (4 O), In at 2.06 Å (5 O), In at 2.14 Å (6 O)", "moved_from_there_Å": 1.29, "initial-state_shift_in_r²SCAN_eV": 0.3, "of_which_the_change_from_the_perfect_film_eV": 0.75, "shift_with_the_hole_eV": {"r²SCAN": 0.22, "LAK": 0.22, "HSE06": 0.22}}, {"line": "In 3d of atom 14", "is": "the most changed metal within 4 Å", "neighbours": "O at 1.99, 2.05, 2.06 and 2.07 Å; nearest metal Zn at 3.15 Å", "from_the_defect_Å": 2.17, "in_the_perfect_film": "O at 2.02, 2.06, 2.07, 2.14 and 2.19 Å; nearest metal Zn at 3.11 Å", "moved_from_there_Å": 0.17, "initial-state_shift_in_r²SCAN_eV": 0.09, "of_which_the_change_from_the_perfect_film_eV": 0.65, "shift_with_the_hole_eV": {"r²SCAN": 0.09, "LAK": 0.07, "HSE06": 0.13}}], "other_atoms_within_4_Å": {"columns": "the atom (and its neighbours), its distance from the defect in Å, its initial-state shift in r²SCAN, and the change in that from the perfect film, in eV", "rows": ["O 168 (In4) 1.64 0.38 0.40", "In 28 (6 O, was 5 O) 2.03 0.20 -0.05", "In 22 (6 O) 2.29 -0.43 -0.30", "In 5 (4 O, was 5 O) 2.34 0.22 0.11", "O 105 (In3) 2.37 0.27 0.29", "O 103 (In3Ga) 2.79 0.09 -0.02", "O 115 (In3Ga, was In2Ga) 2.91 -0.12 0.28", "O 82 (In3Zn) 3.13 -0.41 -0.40", "O 93 (In3Ga) 3.26 -0.20 -0.08", "O 152 (In3Zn) 3.35 0.20 0.10", "Ga 62 (6 O) 3.44 -0.41 -0.02", "O 79 (In3Zn) 3.62 0.16 -0.52", "In 23 (6 O) 3.67 -0.17 0.05", "O 175 (In2Zn) 3.71 -0.30 0.12", "Zn 67 (5 O, was 4 O) 3.73 -0.14 -0.04", "O 94 (In4) 3.84 0.41 -0.03", "In 3 (6 O) 3.85 -0.14 -0.03"]}, "initial-state_shifts_in_r²SCAN_of_the_cell's_104_O": {"mean_change_from_the_perfect_film_of_the_11_within_4_Å_eV": 0.08, "greatest_eV": {"here": 0.85, "at_the_same_sites_in_the_perfect_film": 0.78}, "number_over_+0.8_eV": {"here": 1, "at_the_same_sites_in_the_perfect_film": 0}}, "rough_addition_to_the_shifts_beside_the_defect_if_it_were_alone,_with_no_background_or_free_carriers,_as_a_point_charge_in_the_film's_calculated_static_permittivity_eV": 0.35, "mean_seconds_for_one_hole_on_16_vCPUs,_with_the_last_two_starting_from_r²SCAN's_orbitals": {"the start in PBEsol": 376, "r²SCAN": 481, "LAK": 747, "HSE06": 3440}, "run_times": ["r²SCAN ground state, with core levels and field gradients, in VASP, 2 runs (176 to 177 atoms): 637 to 953 s each on 16 vCPUs (AMD EPYC, Intel Xeon).", "single points with a core hole in r²SCAN, then LAK, then HSE06, in VASP, 2 runs (176 atoms): 4,206 to 5,887 s each on 16 vCPUs (AMD EPYC, Intel Xeon).", "LAK ground state, with core levels and field gradients, in VASP (176 atoms): 546 s on 16 vCPUs (AMD EPYC).", "HSE06 ground state, with core levels and field gradients, in VASP (176 atoms): 3,437 s on 16 vCPUs (AMD EPYC)."]}